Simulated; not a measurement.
{"formula": "LiNiPO4", "space_group": "Pnma", "property": "relaxed structure and ground state", "method": {"name": "r²SCAN", "program": "dft", "in_general": "The crystal is relaxed with density functional theory in a plane-wave PAW code, using r²SCAN, a meta-GGA functional, with spin. DFT starts from a learned potential's guess (PET-MAD or PET-OMat) where that lies near the starting structure, and from the starting structure too where the guess goes far. A few collinear magnetic orders are tried wherever a moment survives, and the relaxation keeps the starting symmetry unless such an order lowers it. All this is at 0 K, for perfectly ordered crystals, without zero-point energy, spin–orbit coupling, a Hubbard U or long-range dispersion forces."}, "structure": {"cell": {"a": 10.007, "b": 5.843, "c": 4.668}, "sites": [["Li", "4a", 0, 0, 0], ["Ni", "4c", 0.2256, 0.25, 0.4835], ["P", "4c", 0.4063, 0.25, 0.9179], ["O", "4c", 0.0497, 0.25, 0.7024], ["O", "4c", 0.4017, 0.25, 0.2439], ["O", "8d", 0.1655, 0.5413, 0.2763]], "relaxed_in": "r²SCAN", "starting_structure": "a measured one from the Crystallography Open Database", "before_relaxation": {"space_group": "Pnma", "cell": {"a": 10.032, "b": 5.854, "c": 4.677}, "sites": [["Li", "4a", 0, 0, 0], ["Ni", "4c", 0.2244, 0.25, 0.4825], ["P", "4c", 0.4057, 0.25, 0.9167], ["O", "4c", 0.0508, 0.25, 0.6978], ["O", "4c", 0.3992, 0.25, 0.2427], ["O", "8d", 0.1668, 0.5439, 0.2783]]}}, "values": {"volume_Å3_per_atom": 9.75, "density_g_per_cm3": 3.91, "formation_energy_eV_per_atom": -2.171, "cohesive_energy_eV_per_atom": 5.17, "band_gap_eV": 2.95, "least_direct_gap_eV": 3.03, "magnetic_order": "antiferromagnetic", "net_spin_moment_μB_per_formula_unit": 0.0, "largest_atomic_spin_moment_μB": 1.67}, "measured": ["Measured at an unlisted temperature: a = 10.032 Å, b = 5.854 Å and c = 4.677 Å (Abrahams and Easson, Acta Crystallographica C, 1993; COD 2001689). The relaxed volume is 0.6% smaller. In the measured cell, the relaxed fractional coordinates put every atom within 0.03 Å of its measured place."], "notes_on_the_results": {"notes": ["Relaxed LiNiPO₄: space group Pnma, 28 atoms in the primitive cell, 9.75 Å³ per atom, 3.91 g/cm³", "Neighbours: Li has 6 O (2 at 2.08, 2 at 2.11 and 2 at 2.13 Å) [LiO₆ octahedron, angles 72 to 108°]. Ni has 6 O at 2.04 to 2.13 Å [NiO₆ octahedron, angles 70 to 112°]. P has 4 O (1 at 1.52, 1 at 1.54 and 2 at 1.56 Å). O1 has 1 P at 1.54 Å, 1 Ni at 2.04 Å and 2 Li at 2.08 Å. O2 has 1 P at 1.52 Å, 1 Ni at 2.09 Å and 2 Li at 2.13 Å. O3 has 1 P at 1.56 Å, 2 Ni at 2.05 and 2.13 Å and 1 Li at 2.11 Å. The shortest Li–Li distance is 2.92 Å, Li–Ni 3.11 Å and Ni–Ni 3.77 Å.", "Formation energy: −2.171 eV per atom, from bcc Li (space group Im-3m), ferromagnetic fcc Ni (space group Fm-3m), black P (space group Cmce; measured enthalpies usually start from red P or else from white P, which lies higher) and O₂ molecules.", "Magnetism: antiferromagnetic, with no net moment. Spins are opposed in all of the Ni–Ni pairs at 3.77 Å and in none at 4.67 Å. The spins form alternating (010) layers, 2.9 Å apart. The moments within atomic spheres, whose radii are about 0.4 of each atom's shortest bond and so grow with it, are Ni ±1.67, O1 ±0.04, O2 ±0.03 μB.", "This is the lowest state found from 15 collinear starts. On the structure relaxed from parallel spins, rougher runs with fewer k-points give the states these energies in meV per Ni, by the share of Ni–Ni pairs that are opposed: this order (all at 3.77 Å, none at 4.67 Å and none at 5.46 Å), −13.4; half at 3.77 Å, none at 4.67 Å and none at 5.46 Å, −10.4; half at 3.77 Å, all at 4.67 Å and all at 5.46 Å, −10.1; half at 3.77 Å, none at 4.67 Å and half at 5.46 Å, −10.1; parallel, 0. With the full k-points, and relaxed only where that promised a gain, this state lies 13.4 meV per Ni below parallel spins. Relaxing this order promised next to no gain, so its structure is the one to which the parallel start relaxed. The list leaves out further states, from −9.9 up.", "Band gap (r²SCAN): 2.95 eV, indirect, from Γ to the zone-boundary point k = (0, 0.5, 0.5). The least direct gap is 3.03 eV, at the zone-boundary point k = (0, 0.5, 0.5). Here k is in the reciprocal axes of the conventional cell."]}, "run_times": {"this_calculation": ["The learned potential PET-OMat, first guess at the structure, which DFT may not use (28 atoms): 10 s on 4 vCPUs (AMD EPYC).", "r²SCAN single point, 11 runs (28 atoms): from 7 s (24 k-points, light settings) to 22 s (36 k-points, spin-polarised) on 4 vCPUs, summing to 2.5 min.", "r²SCAN single point, 11 runs (spin-polarised): from 7 s (56 atoms, 15 k-points, light settings) to 19 s (56 atoms, 12 k-points, light settings) on 16 vCPUs, summing to 2.1 min.", "r²SCAN relaxation (28 atoms, 36 k-points, spin-polarised, 6 steps): 12 s on 16 vCPUs (Intel Xeon).", "r²SCAN single point with band energies, 2 runs (28 atoms, 144 k-points, spin-polarised): 30 s (bands at 72 k-points) and 36 s (bands at 19 k-points) on 16 vCPUs.", "Together these used 65 vCPU-minutes."]}}